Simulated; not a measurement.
{"formula": "Si2(CN2)N2", "space_group": "Aea2", "property": "point defect", "of": {"defect": "interstitial Ti"}, "method": {"name": "HSE06 supercell at one k-point, with the atoms relaxed from where r²SCAN left them after a search in PBEsol, and corrected for its size, with r²SCAN's changes of energy in a larger supercell of 168 atoms", "program": "VASP 6.6.1, with our DFT code for the band gap and the permittivities, and pydefect 0.10.1 for the correction", "known_error": "Twelve levels of V to Ni in five semiconductors, none an oxide or halide, lay 0.2 eV too near the valence band on average and up to 0.75; those tests had no larger supercell and no relaxation in the hybrid. This method failed a later check on impurities of many sorts, though it would have passed without the cases in Ge. It missed 11 of 52 measured levels, and we allowed at most a fifth. With each missed one put at a band edge, it was off by 17% of the gap on average, and a guess of mid-gap by 24%. That leaves out 54 more, which it hadn't settled or hadn't been run for. Of the 33 in hosts other than Ge it missed 2, and was off by 9%, against that guess's 24%."}, "notes": ["Charges from +4 to −4 were calculated, in a supercell of 84 atoms whose images lie 10.9 Å apart. There, at one mean-value k-point, away from Γ, VASP relaxed 53 defect structures with PBEsol, and then, with r²SCAN, the best at each charge that the defect held. A relaxation stops, often at its first step in the second functional, once it is predicted to gain under 4 meV more in the first or 8 meV in the second, and that gain is counted. One that runs out of steps may have up to 50 meV left. The size correction (after Kumagai and Oba) uses a static permittivity of 4.9 to 8.8 by axis.", "Where Ti has a partly filled d or f shell, its levels are less sure, since its starting structures and spins come from semilocal functionals, and a hybrid too can misplace such a shell.", "Each charge's spin was chosen at a k-point that splits degenerate levels, and in PBEsol unless another came close there, so a higher one may be the true one. Only its likeliest places were calculated, so a lower one may have been missed. Only the nearest neighbours are listed, so longer bonds may be left out.", "The remaining notes are on the crystal's structure and ground state.", "The gap in r²SCAN is typically 20 to 30% too narrow, by our tests."], "caution": "Some of these results are doubtful; see the notes after them.", "structure": {"cell": {"a": 5.469, "b": 13.925, "c": 4.85}, "sites": [["Si", "8b", 0.0971, 0.2023, 0], ["C", "4a", 0, 0, 0.0489], ["N", "8b", 0.0286, 0.0856, 0.0551], ["N", "8b", 0.1257, 0.2281, 0.6543]], "relaxed_in": "r²SCAN", "starting_structure": "a calculated one from the Materials Project"}, "values": {"host_band_gap_eV": 5.79, "stable_charges": [3, 2, 1, 0, -1, -2], "transition_levels": [{"charges": "+3/+2", "above_valence_band_eV": 0.53, "below_conduction_band_eV": 5.26}, {"charges": "+2/+1", "above_valence_band_eV": 2.22, "below_conduction_band_eV": 3.57}, {"charges": "+1/0", "above_valence_band_eV": 2.86, "below_conduction_band_eV": 2.94}, {"charges": "0/-1", "above_valence_band_eV": 3.87, "below_conduction_band_eV": 1.93}, {"charges": "-1/-2", "above_valence_band_eV": 4.4, "below_conduction_band_eV": 1.4}], "capture_of_a_carrier": {"charge_before": 1, "captures": "electron", "zero_phonon_line_eV": 2.94, "relaxation_energy_eV": 1.71, "mean_phonon_energy_meV": 55, "huang_rhys_factor": 31.3, "classical_barrier_to_nonradiative_capture_eV": 0.22, "emission_peak_if_radiative_eV": 1.22, "emission_width_at_300_K_eV": 0.81}}, "ground_state": {"method": "r²SCAN", "program": "our DFT code", "energy_above_hull_meV_per_atom": 85, "magnetic_order": "none"}, "notes_on_the_results": {"notes": ["VASP then relaxed the perfect cell and nine of the defect's structures in HSE06, on the same lattice. The perfect cell's atoms moved by up to 0.02 Å, which gained 0.03 eV, and the defect's structures were given the same moves beforehand. The valence-band top is the perfect cell's highest level, moved by r²SCAN's step from its k-point to the true top. The gap of 5.79 eV is HSE06's by our DFT code on r²SCAN's structure, plus the 0.02 eV by which relaxing widened it at the cell's k-point.", "With r²SCAN, VASP also relaxed the states that are stable or nearly so in a larger supercell, of 168 atoms whose images lie 13.9 Å apart, and corrected them likewise. That changed their energies by −0.02 eV at +3, −0.03 eV at +2, −0.01 eV at +1, −0.03 eV at 0, −0.04 eV at −1, −0.10 eV at −2 and −0.13 eV at −3. HSE06 wasn't run in that cell, and its energies at those charges are given the same changes.", "As the Fermi level rises through the gap, the defect's charge goes from +3 to +2, then +1, then 0, then −1, then −2. (+3/+2) lies 0.53 eV above the valence-band top and 5.26 eV below the conduction-band bottom. (+2/+1) lies 2.22 eV above the valence-band top and 3.57 eV below the conduction-band bottom. (+1/0) lies 2.86 eV above the valence-band top and 2.94 eV below the conduction-band bottom. (0/−1) lies 3.87 eV above the valence-band top and 1.93 eV below the conduction-band bottom. (−1/−2) lies 4.40 eV above the valence-band top and 1.40 eV below the conduction-band bottom.", "Counting from the valence-band top, the study from r²SCAN's energies, in HSE06's gap of 5.77 eV on r²SCAN's structure, has (+3/+2) at 0.61 eV; (+2/+1) at 2.03 eV; (+1/0) at 2.68 eV; (0/−1) at 3.74 eV; (−1/−2) at 4.27 eV.", "At a charge of +3, with one unpaired electron and 92% of the atoms' spin on one Ti, it has 5 N at 2.11 to 2.44 Å. At a charge of +2, with two unpaired electrons and 93% of the atoms' spin on one Ti, it has 5 N at 2.20 to 2.28 Å and 2 C at 2.67 Å. At a charge of +1, with one unpaired electron and 88% of the atoms' spin on one Ti, it has 5 N at 2.02 to 2.32 Å and 1 C at 2.04 Å. At a charge of 0, it has 5 N at 2.03 to 2.43 Å and 2 C at 2.04 Å. At a charge of −1, with one unpaired electron and 66% of the atoms' spin on one Ti, it has 5 N at 2.09 to 2.48 Å and 3 C at 2.11 to 2.20 Å.", "At a charge of −4 it can rearrange, but the best such structure that was found misses being stable by 0.62 eV where it comes nearest: it has 4 C at 2.05 to 2.27 Å and 2 N at 2.18 to 2.23 Å, and 2 C atoms have moved 0.6 to 0.7 Å towards it.", "The defect's own relaxation in HSE06 gained 0.06 eV at +4, 0.04 eV at +3, 0.04 eV at +2, 0.03 eV at +1, 0.03 eV at 0, 0.04 eV at −1, 0.05 eV at −2, 0.03 eV at −3 and 0.13 eV at −4.", "At a charge of +1 the defect can capture an electron from the conduction-band bottom, which frees 2.94 eV. The atoms then move, by 2.7 amu^½ Å in mass-weighted distance, and give 1.71 eV to phonons, so the emission peaks at 1.22 eV. Of that relaxation, 0.26 eV is the correction for the cell's size, mostly for the ions' polarisation beyond it. The motion and its forces are only those within the cell. By the forces that set off that motion, the phonons' mean energy is 55 meV, and so the Huang–Rhys factor is 31. That makes the band 0.72 eV wide at half its height in the cold, and 0.81 eV at 300 K. The two states' parabolas cross 0.22 eV up, which is the classical barrier to capture without light. Any error in HSE06's gap passes into these energies. Stiff modes rule the phonons' mean energy, so the Huang–Rhys factor is a lower bound. This isn't the light of a transition within Ti's own d or f shells, which wasn't calculated. In our one test, HSE06 put the emission of C in GaN 0.6 eV too low.", "In the study in r²SCAN, the last electron at a charge of −2 is bound hardly more deeply, if at all, than one that traps itself in the perfect crystal, which gains 1.38 eV with its self-interaction avoided. So it may belong or pass to the host, and that charge may not be stable. HSE06 often makes so wide a gap too narrow, by a few tenths of an eV or, in the widest, by over 2 eV, so levels may lie further from one edge or both than is given, and one just inside the true gap may be missed.", "The functionals r²SCAN, HSE06 and DD-RSH-CAM agree that this defect can turn positive (a donor level) or negative (an acceptor level), but not on its charges: in r²SCAN and HSE06 it is stable at a charge of +3, +2, +1, 0, −1 and −2; in DD-RSH-CAM at +3, +2, +1, 0, −1, −2, −3 and −4. A level counts here however deep it is, and needn't dope the crystal. Of the levels that can be compared, (+2/+1) differs most: r²SCAN, HSE06 and DD-RSH-CAM put it 35%, 38% and 50% of the way up their gaps, and differ by 15% of the gap. These results aren't independent: each hybrid starts from r²SCAN's structures and spins and tries no other charge, and r²SCAN takes HSE06's band edges.", "Across a series of dopants between the atoms in this crystal, r²SCAN and HSE06 agree on the trend of the levels that both give as values. Among 5 dopants, 22 pairs of those levels have the same charges and lie at least 5% of the gap apart in some functional, and both put 22 of these pairs in the same order. That leaves out any level that one of them doesn't settle, on which they may agree less. DD-RSH-CAM has too few of those levels to be compared."]}, "run_times": {"this_property": ["Our DFT code, r²SCAN single point (14 atoms, 75 k-points): 8 s on 4 vCPUs (AMD EPYC).", "Our DFT code, HSE06 single point with band energies (14 atoms, 36 k-points, bands at 5 k-points): 26 s on 16 vCPUs (AMD EPYC).", "Our DFT code, r²SCAN single point with band energies (14 atoms, 144 k-points, bands at 4 k-points): 12 s on 4 vCPUs (AMD EPYC).", "Our DFT code, r²SCAN DFPT Γ-point phonons, permittivity and Born charges with their ground state (14 atoms, 75 k-points, further k-points of its own for the field's response): 12 s on 16 vCPUs (AMD EPYC).", "pydefect, finite-size charge corrections, 70 runs: 1 to 4 s each on 4 vCPUs, summing to 3.0 min.", "Its runs, timed or not, include those on the perfect crystal, and the semilocal search for the defect's structures."]}}